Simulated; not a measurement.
{"formula": "Cs4KNaSb2", "space_group": "P-6m2", "property": "Bader charges", "method": {"name": "r²SCAN+rVV10, with Bader's analysis of the density", "program": "our DFT code", "known_error": "In our tests on over 100 crystals, our DFT code's and VASP's mean charges of an element differed by 0.01 e in the median, and by about 0.3 e at most, in perchlorates, where our DFT code's match a calculation with all the electrons."}, "notes": ["Sites are numbered by element in the order of the structure's list, and are given only where an element's atoms differ by 0.05 e or more.", "A Bader charge is not an oxidation state: in a salt it's usually smaller, and in an alloy it also counts how the atoms share the space.", "Our own script averages the atoms' charges, and gives any maximum of the density on a bond between two like atoms of a non-metal or metalloid to those atoms.", "The values leave out spin–orbit coupling.", "The remaining notes are on the crystal's structure and ground state.", "Without spin–orbit coupling, a narrow gap in r²SCAN+rVV10 of a compound of Sb, Te, Hg or Tl can be too wide as well as too narrow."], "structure": {"cell": {"a": 5.997, "c": 12.056}, "sites": [["Cs", "2g", 0, 0, 0.3358], ["Cs", "2h", "1/3", "2/3", 0.1654], ["K", "1e", "2/3", "1/3", 0], ["Na", "1f", "2/3", "1/3", 0.5], ["Sb", "1a", 0, 0, 0], ["Sb", "1d", "1/3", "2/3", 0.5]], "relaxed_in": "r²SCAN+rVV10", "starting_structure": "a calculated one from the Open Quantum Materials Database"}, "values": {"mean_charges_e": {"Cs": 0.63, "K": 0.7, "Na": 0.75, "Sb": -1.98}, "charges_of_unlike_sites_e": {"Sb1": -1.93, "Sb2": -2.02}, "mean_basin_volumes_Å3": {"Cs": 44.1, "K": 25.9, "Na": 15.8, "Sb": 73.8}}, "ground_state": {"method": "r²SCAN+rVV10", "program": "our DFT code", "energy_above_hull_meV_per_atom": 20, "magnetic_order": "none"}, "notes_on_the_results": {"notes": ["The basins leave out 3% of the cell, where the density is under 0.001 electrons per bohr³."]}, "run_times": {"this_property": ["Our DFT code, r²SCAN+rVV10 single point with Bader charges (8 atoms, 147 k-points): 31 s on 4 vCPUs (Intel Xeon)."]}}